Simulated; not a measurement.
{"series": "A vacancy of N, in a stack of amorphous HfO₂ between TiN(111) electrodes with 5.2 more O per nm², by its depth", "what_changes": "its depth", "about": "These values are gathered from the members' own records, and the series may have further members that aren't given here. A pair of members is compared in the methods that have both. The methods disagree on it if two put it in opposite orders, each by more than any stated margin, and it's otherwise too close to tell if one is within that margin. Signs are counted likewise. A percentage is null where the mean size is within the margin. Agreement between methods doesn't show that they're right.", "quantities": [{"quantity": "the formation energy at the electrode's Fermi level, with atoms from their elements, in eV", "methods_and_checks": ["Plane-wave PAW DFT, with waves that fade out about a cutoff of 510 eV and end at 561, a shifted 2×2×1 k-mesh and 0.2 eV of Gaussian smearing, extrapolated to none. The meta-GGA r²SCAN relaxed all the atoms, and so did the screened hybrid HSE06 for a defect that was put over 3.5 Å into the oxide. The other values, with the meta-GGA LAK's and the GGA PBEsol's, are single points on r²SCAN's structures. Each functional's last run had a search for lower electronic states, and a free spin unless a note says otherwise. A hybrid gives the oxide the widest gap of these, and is the least suited to the metal. Against 10 measured barriers for electrons, in stacks with stoichiometric interfaces, HSE06 was 1.34 eV off on average (42% of their size), mostly too low. That failed our check, as it did no better between like cases than predicting no change. Against 8 measured barriers for electrons, in stacks with oxidised interfaces, HSE06 was 0.80 eV off on average (25% of their size), mostly too low. That failed our check, as it did no better between like cases than predicting no change. A defect's shift of the barrier had the measured sign in 9 of 9 cases in HSE06, as a median over sites, though 7 of those medians were under 0.1 eV. No formation energy or size of a shift was checked. The members also differ in their sites' own bonding. The cell is neutral, so any charge on the defect comes from the electrodes, whose Fermi level sets it. Every value is for this cell's 8.6 × 10¹³ defects per cm², with no correction to a lone defect. Inside the oxide that density favours smaller charges, lowers a positive defect's levels and raises a negative one's. No value has vibrations or temperature. The Ti-ended electrode has taken more than the further oxygen, and has left three or four neutral O vacancies through the film, so this oxide is reduced, and most of its inner sites lie near one. "], "members": [{"member": "3.6 Å inside the electrode from interface 1, where N46 had six Ti", "note": "In LAK, r²SCAN and PBEsol the oxide's inner atoms hold a little charge at the Fermi level, in the tails of the electrode's states or in states of their own. The clean oxide has filled states of its own in its gap, 0.7 and 1.3 eV under the Fermi level in r²SCAN. With a free spin HSE06 makes a false magnet of this electrode (0.12 μB on its average atom), so its values here have no spin.", "HSE06": 2.68, "LAK": 2.93, "r²SCAN": 3.06, "PBEsol": 2.8}, {"member": "1.1 Å inside the electrode from interface 1, where N79 had six Ti", "note": "In r²SCAN the bonding also changed over 5 Å from the defect (O170–Hf178), which is particular to this model, and the bands' shifts include that dipole. In LAK, r²SCAN and PBEsol the oxide's inner atoms hold a little charge at the Fermi level, in the tails of the electrode's states or in states of their own. The clean oxide has filled states of its own in its gap, 0.7 and 1.3 eV under the Fermi level in r²SCAN. With a free spin HSE06 makes a false magnet of this electrode (0.12 μB on its average atom), so its values here have no spin.", "HSE06": 3.28, "LAK": 3.12, "r²SCAN": 3.49, "PBEsol": 3.48}], "agreement": {"margin": 0.05, "all methods": {"on_each_member's_sign": {"agree": 2, "disagree": 0}, "on_each_pair's_order": {"agree": 1, "disagree": 0}}, "LAK against HSE06": {"on_each_member's_sign": {"agree": 2, "disagree": 0}, "on_each_pair's_order": {"agree": 1, "disagree": 0}, "mean_difference": 0.045, "mean_absolute_difference_as_percent_of_the_mean_size": 6.9, "mean_absolute_difference_in_changes_between_members_as_percent_of_their_mean_size": 68.3}, "r²SCAN against HSE06": {"on_each_member's_sign": {"agree": 2, "disagree": 0}, "on_each_pair's_order": {"agree": 1, "disagree": 0}, "mean_difference": 0.295, "mean_absolute_difference_as_percent_of_the_mean_size": 9.9, "mean_absolute_difference_in_changes_between_members_as_percent_of_their_mean_size": 28.3}, "PBEsol against HSE06": {"on_each_member's_sign": {"agree": 2, "disagree": 0}, "on_each_pair's_order": {"agree": 1, "disagree": 0}, "mean_difference": 0.16, "mean_absolute_difference_as_percent_of_the_mean_size": 5.4, "mean_absolute_difference_in_changes_between_members_as_percent_of_their_mean_size": 13.3}}}, {"quantity": "the shift of the electron barrier at the nearer interface, in eV", "methods_and_checks": ["Plane-wave PAW DFT, with waves that fade out about a cutoff of 510 eV and end at 561, a shifted 2×2×1 k-mesh and 0.2 eV of Gaussian smearing, extrapolated to none. The meta-GGA r²SCAN relaxed all the atoms, and so did the screened hybrid HSE06 for a defect that was put over 3.5 Å into the oxide. The other values, with the meta-GGA LAK's and the GGA PBEsol's, are single points on r²SCAN's structures. Each functional's last run had a search for lower electronic states, and a free spin unless a note says otherwise. A hybrid gives the oxide the widest gap of these, and is the least suited to the metal. Against 10 measured barriers for electrons, in stacks with stoichiometric interfaces, HSE06 was 1.34 eV off on average (42% of their size), mostly too low. That failed our check, as it did no better between like cases than predicting no change. Against 8 measured barriers for electrons, in stacks with oxidised interfaces, HSE06 was 0.80 eV off on average (25% of their size), mostly too low. That failed our check, as it did no better between like cases than predicting no change. A defect's shift of the barrier had the measured sign in 9 of 9 cases in HSE06, as a median over sites, though 7 of those medians were under 0.1 eV. No formation energy or size of a shift was checked. The members also differ in their sites' own bonding. The cell is neutral, so any charge on the defect comes from the electrodes, whose Fermi level sets it. Every value is for this cell's 8.6 × 10¹³ defects per cm², with no correction to a lone defect. Inside the oxide that density favours smaller charges, lowers a positive defect's levels and raises a negative one's. No value has vibrations or temperature. The Ti-ended electrode has taken more than the further oxygen, and has left three or four neutral O vacancies through the film, so this oxide is reduced, and most of its inner sites lie near one. "], "members": [{"member": "3.6 Å inside the electrode from interface 1, where N46 had six Ti", "note": "In LAK, r²SCAN and PBEsol the oxide's inner atoms hold a little charge at the Fermi level, in the tails of the electrode's states or in states of their own. The clean oxide has filled states of its own in its gap, 0.7 and 1.3 eV under the Fermi level in r²SCAN. With a free spin HSE06 makes a false magnet of this electrode (0.12 μB on its average atom), so its values here have no spin.", "HSE06": -0.02, "LAK": -0.01, "r²SCAN": -0.01, "PBEsol": -0.01}, {"member": "1.1 Å inside the electrode from interface 1, where N79 had six Ti", "note": "In r²SCAN the bonding also changed over 5 Å from the defect (O170–Hf178), which is particular to this model, and the bands' shifts include that dipole. In LAK, r²SCAN and PBEsol the oxide's inner atoms hold a little charge at the Fermi level, in the tails of the electrode's states or in states of their own. The clean oxide has filled states of its own in its gap, 0.7 and 1.3 eV under the Fermi level in r²SCAN. With a free spin HSE06 makes a false magnet of this electrode (0.12 μB on its average atom), so its values here have no spin.", "HSE06": -0.03, "LAK": -0.02, "r²SCAN": -0.02, "PBEsol": -0.01}], "agreement": {"margin": 0.02, "all methods": {"on_each_member's_sign": {"agree": 0, "disagree": 0, "too_close_to_tell": 2}, "on_each_pair's_order": {"agree": 0, "disagree": 0, "too_close_to_tell": 1}}, "LAK against HSE06": {"on_each_member's_sign": {"agree": 0, "disagree": 0, "too_close_to_tell": 2}, "on_each_pair's_order": {"agree": 0, "disagree": 0, "too_close_to_tell": 1}, "mean_difference": 0.01, "mean_absolute_difference_as_percent_of_the_mean_size": 40.0, "mean_absolute_difference_in_changes_between_members_as_percent_of_their_mean_size": null}, "r²SCAN against HSE06": {"on_each_member's_sign": {"agree": 0, "disagree": 0, "too_close_to_tell": 2}, "on_each_pair's_order": {"agree": 0, "disagree": 0, "too_close_to_tell": 1}, "mean_difference": 0.01, "mean_absolute_difference_as_percent_of_the_mean_size": 40.0, "mean_absolute_difference_in_changes_between_members_as_percent_of_their_mean_size": null}, "PBEsol against HSE06": {"on_each_member's_sign": {"agree": 0, "disagree": 0, "too_close_to_tell": 2}, "on_each_pair's_order": {"agree": 0, "disagree": 0, "too_close_to_tell": 1}, "mean_difference": 0.015, "mean_absolute_difference_as_percent_of_the_mean_size": 60.0, "mean_absolute_difference_in_changes_between_members_as_percent_of_their_mean_size": null}}}]}